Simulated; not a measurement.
{"formula": "MgMnIn2Br6", "space_group": "P-1", "property": "band gap", "method": {"name": "HSE06, without phonons or spin–orbit coupling", "program": "dft", "known_error": "We have no test on such magnets, and in our tests on 44 magnetic insulators of 3d metals HSE06 missed the measured gap by 0.7 eV on average."}, "notes": ["Whether the gap is direct is judged in the zone of the magnetic cell, which is twice as large as the crystal's primitive cell and folds its bands.", "Excitations within a partly filled d shell can absorb light far below this gap.", "HSE06 with spin–orbit coupling isn't set up here for magnets.", "Spin–orbit coupling, which is left out, may change this gap.", "The remaining notes are on the crystal's structure and ground state.", "r²SCAN+U+rVV10 can choose the wrong magnetic order, or give one to a crystal that really has none."], "structure": {"cell": {"a": 7.294, "b": 7.296, "c": 7.446, "alpha": 118.71, "beta": 119.43, "gamma": 90.41}, "sites": [["Mg", "1a", 0, 0, 0], ["Mn", "1e", 0.5, 0.5, 0], ["In", "2i", 0.2373, 0.7645, 0.5017], ["Br", "2i", 0.2257, 0.2255, 0.4982], ["Br", "2i", 0.2113, 0.3226, 0.0354], ["Br", "2i", 0.3057, 0.8073, 1.0005]], "relaxed_in": "r²SCAN+U+rVV10 (U = 1.7 eV on Mn)", "starting_structure": "a calculated one from the Alexandria database"}, "values": {"band_gap_eV": 3.6, "gap_type": "indirect", "least_direct_gap_eV": 3.67, "band_gap_with_spin_orbit_eV": null, "sizes_of_the_largest_moments_within_atomic_spheres_μB": {"Mn": 4.54}}, "ground_state": {"method": "r²SCAN+U+rVV10", "program": "dft", "energy_above_hull_meV_per_atom": 49, "band_gap_eV": 3.09, "magnetic_order": "antiferromagnetic"}, "run_times": {"this_property": ["HSE06 single point with band energies (20 atoms, 8 k-points, bands at 5 k-points, spin-polarised): 63 s on 16 vCPUs (Intel Xeon)."]}}